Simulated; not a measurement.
{"step": "AlBr2Cl* → AlBrCl* + Br*", "face": "Al₃Ta(110)", "about": "Part of a network of reactions for the thermal atomic layer deposition of Al3Ta on itself. The slab was cut from the crystal at rev-vdW-DF2's lattice (a = 3.846, c = 8.550 Å), and is 8.1 Å thick, with its lowest 57% of atoms held and Al outermost. In rev-vdW-DF2 it had the lowest surface energy of 23 endings of 9 low-index faces that aren't polar, each in its smallest cell, at chemical potentials midway between those of the film's equilibria with its two neighbouring solids. In rev-vdW-DF2's tests of this slab with Cl, CO and an adatom, a finer k-mesh than the energies' moved an energy of adsorption by up to 0.01 eV (0.7%), a wider cell (where the site was the same) by 0.01 eV (0.6%), and more held layers by 0.04 eV (2.3%), where the percentages are of those energies' mean size.", "method": "Plane-wave PAW DFT in our DFT code. rev-vdW-DF2 made the structures and vibrations, from starts that learned potentials proposed, and r²SCAN+rVV10, optB88-vdW and RPBE are single points on those structures. optB88-vdW is close kin to rev-vdW-DF2, so their agreement shows little, and RPBE has no dispersion, so it binds large fragments too weakly. A star marks what is adsorbed. Each fragment is alone in its cell on a clean face, where a film that grows is crowded and rough. Energies are electronic, with no zero-point energy unless they say so. The slab is Al66Ta18, with its lowest 48 atoms held, in a cell of 1.40 nm² by 25 Å, with a dipole correction. Its k-mesh is 2×2 shifted for structures and 3×3 for energies, which are extrapolated from a Gaussian smearing of 0.2 eV. Each energy had a search for lower electronic states. rev-vdW-DF2's also tested for a magnet, and the other methods have spin only where it found one. Wavenumbers are with the slab held still, so by the reduced mass the stretch of a bond to one of its atoms is too low, by up to about half where that atom is much the lighter. Reactants and products are each at their lowest found, and apart, from runs that aren't among those timed here. Free molecules and solids were relaxed in rev-vdW-DF2 too, in cells and meshes of their own, and each method has one cutoff for them and the slab. Atoms count as bonded within 1.22 times the sum of their covalent radii plus 0.1 Å, and hollows of different stacking aren't told apart.", "search": "The learned potential PET-MAD began 18 scans and 40 guesses with the bonds half made, and refined the lowest, which it also tried at 24 other places. Another learned potential climbed from 32 copies of the lowest tops. DFT tried 4 of the lowest paths, and a lower one may exist. Moves between sites and conformers are taken to be faster than the step. One calculator jumped between all these structures, which is the likely cause of any warning on its trajectory's energy.", "known_errors": ["Against 15 barriers of small molecules on Ru, Rh, Ir and NiAl, derived from measurements (three are those of functionals that match molecular beams, one of them RPBE), the mean absolute error was 0.41 eV (46% of the mean size) in rev-vdW-DF2, 0.50 (55%) in r²SCAN+rVV10, 0.35 (39%) in optB88-vdW and 0.16 (18%) in RPBE. On average rev-vdW-DF2 put the 7 from the gas 0.56 eV (77%) too low, the 5 splittings on the surface 0.29 eV (31%) too low and the 3 recombinations 0.28 eV (22%) too high. In rev-vdW-DF2, 29 differences between them of over 0.2 eV (0.87 on average) were 58% off, and 86% had the right sign. So rev-vdW-DF2 missed our pass mark (0.2 eV and 25%, with differences under 50% off and 85% right in sign). RPBE met it. Trends between faces are barely tested. No measured case had a halogen, a precursor or a large ligand, or was on Mo or a silicide.", "In all 26 whole reactions that were checked against tabulated enthalpies (of metal halides, carbonyls and RuO₄), all four methods put the way from the gaseous precursor to the film too far uphill, by a mean 1.6 to 1.9 eV a molecule (47% to 57% of the mean size). Their spread doesn't show this error, and how it's shared among the steps is unknown.", "A random 162 steps were searched again on PET-MAD alone, about three times as hard and from another seed. In rev-vdW-DF2 its top was over 0.1 eV lower (about 14% of a typical barrier) in 24, and that much higher in 11. Only 10 of the lower ones were converged saddles that lead to the products, and those were at most 0.5 eV lower.", "As a test of the program alone, VASP made r²SCAN+rVV10 single points on the same structures for 1099 steps of smaller fragments without spin. Its barriers differed from our DFT code's by a mean 0.004 eV (0.6% of their mean size), and by at most 0.03."], "outcome": "The top is a saddle that was converged on DFT's forces, with a negative curvature along its mode. DFT relaxations from its two sides gave the structures before and after it. Those could stop at 0.05 eV/Å, so either may be a shelf and no true minimum.", "top_above_the_reactants_eV": {"rev-vdW-DF2": 0.45, "r²SCAN+rVV10": 0.51, "optB88-vdW": 0.42, "RPBE": 0.33, "range": "0.18 eV, 42% of their mean size (0.09 eV without RPBE)"}, "top_above_the_free_molecule_eV": {"rev-vdW-DF2": -1.96, "r²SCAN+rVV10": -2.0, "optB88-vdW": -1.96, "RPBE": -1.14, "range": "0.86 eV, 49% of their mean size (0.04 eV without RPBE)", "signs": "agree"}, "reaction_energy_eV": {"rev-vdW-DF2": 0.38, "r²SCAN+rVV10": 0.44, "optB88-vdW": 0.38, "RPBE": 0.26, "range": "0.18 eV, 49% of their mean size (0.06 eV without RPBE)", "signs": "agree"}, "rates": {"about": "By transition-state theory, at kT/h over the highest in free energy of the top and the two sides, with no tunnelling, diffusion or count of equivalent paths. Where two fragments meet, a constant is per site, and is to be multiplied by both coverages. The adsorbate's atoms vibrate harmonically on a rigid slab, with imaginary modes and those under 50 cm⁻¹ raised to that, which understates the entropy of what is loosely bound.", "°C": [200, 300, 400], "forward": {"rev-vdW-DF2_zero_point_change_to_the_top_eV": -0.01, "rev-vdW-DF2_prefactor_over_the_top_at_300_°C_per_s": "5.3e+12", "log10_rate_constant_per_s": {"rev-vdW-DF2": [8.0, 8.9, 9.5], "r²SCAN+rVV10": [7.3, 8.3, 9.0], "optB88-vdW": [8.3, 9.1, 9.7], "RPBE": [9.2, 9.9, 10.3], "range": [1.9, 1.6, 1.3], "range_without_RPBE": [1.0, 0.8, 0.7]}}, "backward": {"rev-vdW-DF2_zero_point_change_to_the_top_eV": 0.0, "rev-vdW-DF2_prefactor_over_the_top_at_300_°C_per_s": "1.1e+12", "log10_rate_constant_per_s": {"rev-vdW-DF2": [11.3, 11.5, 11.6], "r²SCAN+rVV10": [11.3, 11.4, 11.5], "optB88-vdW": [11.6, 11.7, 11.8], "RPBE": [11.3, 11.4, 11.5], "range": [0.3, 0.3, 0.3], "range_without_RPBE": [0.3, 0.3, 0.3]}}, "from_the_gas": {"about": "Of an ideal gas that is trapped at every collision, and then either leaves or takes this step, on 15 sites a nm².", "collisions_per_site_and_s_at_10_Pa": [5400.0, 4900.0, 4500.0], "log10_chance_per_collision": {"rev-vdW-DF2": [0.0, 0.0, 0.0], "r²SCAN+rVV10": [0.0, 0.0, 0.0], "optB88-vdW": [0.0, 0.0, 0.0], "RPBE": [0.0, 0.0, 0.0], "range": [0.0, 0.0, 0.0], "range_without_RPBE": [0.0, 0.0, 0.0]}}}, "in_rev-vdW-DF2": {"apart": {"AlBr2Cl*": "Al to 4 Al and 1 Ta; Br to 1 Al (×2); Cl to 1 Al", "AlBrCl*": "Al to 4 Al and 1 Ta; Br to 1 Al; Cl to 1 Al", "Br*": "Br to 2 Al"}, "along_the_path": {"before": {"eV_against_the_top_on_the_structures_mesh": -0.43, "parting_Al1–Br3_Å": 2.49, "bonded": "Al to 4 Al and 1 Ta; Br to 1 Al; Cl to 1 Al"}, "top": {"eV_against_the_top_on_the_structures_mesh": 0.0, "parting_Al1–Br3_Å": 4.97, "bonded": "Al to 4 Al and 1 Ta; Br to 1 Al (×2); Cl to 1 Al"}, "after": {"eV_against_the_top_on_the_structures_mesh": -0.12, "parting_Al1–Br3_Å": 6.01, "bonded": "Al to 4 Al and 1 Ta; Br to 1 Al; Br to 2 Al; Cl to 1 Al"}}, "at_the_top": {"bonds_to_the_slab_Å": {"Al1–Ta(s)": [2.6], "Al1–Al(s)": [2.9, 2.94, 2.95, 2.96], "Br2–Al(s)": [2.85], "Br3–Al(s)": [2.37], "Cl4–Al(s)": [2.65]}, "own_bonds_Å": {"Al1–Br2": 2.37, "Al1–Cl4": 2.22}, "bader_charge_e": -1.18, "bader_charges_e": {"Al1": 1.22, "Br2": -0.77, "Br3": -0.78, "Cl4": -0.84}, "work_function_eV": {"clean": 4.01, "with_it": 4.61}, "d_band_centre_of_the_bonded_atoms_when_clean_eV": 0.47, "largest_move_of_a_slab_atom_Å": 0.21, "wavenumbers_cm-1": "16i 31 36 39 54 95 110 138 168 174 372 417", "structure_Å": "Al1 0.00 0.00 1.37; Br2 -1.23 -1.44 2.78; Br3 4.28 -2.22 2.57; Cl4 1.18 1.43 2.59; Ta(s) -0.02 -0.01 -1.23; Al(s) -1.43 2.16 -0.04; Al(s) 1.35 -2.21 -0.06; Al(s) 1.39 2.17 0.05; Al(s) -1.43 -2.20 0.05; Al(s) 4.05 -2.15 0.21"}}, "notes": ["No barrier was sought between the gas and its adsorbed state."], "run_times": ["a search for a fragment's poses with the learned potential PET-MAD (88 atoms): 349 s on 16 vCPUs (AMD EPYC).", "a search for a step's saddles with the learned potential PET-MAD (88 atoms): 914 s on 16 vCPUs (Intel Xeon).", "rev-vdW-DF2 search for a saddle and its ends in our DFT code, with the learned potential PET-MAD choosing the steps, 2 runs (88 atoms): 445 to 2,512 s each on 16 vCPUs (AMD EPYC, Intel Xeon).", "rev-vdW-DF2 relaxation of a slab in our DFT code (84 atoms): 35 s on 16 vCPUs (AMD EPYC).", "rev-vdW-DF2 single point on a slab in our DFT code, with a search for lower electronic states, 3 runs (84 to 88 atoms): 18 to 240 s each on 16 vCPUs (AMD EPYC).", "r²SCAN+rVV10 single point on a slab in our DFT code, with a search for lower electronic states, 2 runs (84 to 88 atoms): 122 to 126 s each on 16 vCPUs (AMD EPYC).", "optB88-vdW single point on a slab in our DFT code, with a search for lower electronic states, 2 runs (84 to 88 atoms): 29 to 53 s each on 16 vCPUs (AMD EPYC).", "RPBE single point on a slab in our DFT code, with a search for lower electronic states, 2 runs (84 to 88 atoms): 28 to 35 s each on 16 vCPUs (AMD EPYC).", "searches for saddles and their ends with a learned potential, and not DFT (88 atoms): 7 s on one shared H100.", "rev-vdW-DF2 force constants of an adsorbate by finite differences in our DFT code (88 atoms): 326 s on 16 vCPUs (AMD EPYC)."]}